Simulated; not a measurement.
{"formula": "Sr2Pd4InGe3", "space_group": "P-4m2", "property": "plasma frequency and Fermi velocity", "method": {"name": "r²SCAN", "program": "The DFT code and BoltzTraP2 26.3.1", "known_error": "In our tests on 28 metals, its plasma frequencies missed the measured ones by 13% in the median and were mostly too high, most of all in the magnets Fe and FeSn, at 1.7 and 2.6 times the measured."}, "notes": ["BoltzTraP2 interpolated the bands from 654 irreducible k-points. The sums over the Fermi surface are at 300 K, without spin–orbit coupling. The plasma frequency is Drude's, unscreened. All electrons are taken to have one mean free path λ, which isn't calculated. Correlations that make electrons heavier are left out."], "values": {"plasma_frequency_eV": 4.61, "rms_fermi_velocity_1e5_m_per_s": 5.77, "resistivity_times_mean_free_path_1e-16_ohm_m2": 13.8, "lowest_plasma_frequency_eV": 3.39, "highest_plasma_frequency_eV": 5.1, "resistivity_times_mean_free_path_along_best_axis_1e-16_ohm_m2": 11.0, "resistivity_times_mean_free_path_along_worst_axis_1e-16_ohm_m2": 28.6}, "structure": {"cell": {"a": 4.423, "c": 10.499}, "sites": [["Sr", "2g", 0, 0.5, 0.2432], ["Pd", "1a", 0, 0, 0], ["Pd", "1b", 0.5, 0.5, 0], ["Pd", "2g", 0, 0.5, 0.6439], ["In", "1c", 0.5, 0.5, 0.5], ["Ge", "1d", 0, 0, 0.5], ["Ge", "2g", 0, 0.5, 0.8825]], "relaxed_in": "r²SCAN", "starting_structure": "a calculated one from the Alexandria database"}, "ground_state": {"method": "r²SCAN", "program": "dft", "energy_above_hull_meV_per_atom": 24, "magnetic_order": "none"}, "notes_on_the_results": {"notes": ["The plasma frequency is 5.10 eV in the ab plane and 3.39 along c, with a root mean square of 4.61. On their own k-mesh, these sums have 0.50 states per eV and atom at the Fermi level.", "The resistivity times λ is 11.0 × 10⁻¹⁶ Ω m² in the ab plane and 28.6 along c, with a harmonic mean of 13.8."]}, "run_times": {"this_property": ["r²SCAN single point with band energies (10 atoms, 256 k-points, bands at 50 k-points): 33 s on 4 vCPUs (AMD EPYC).", "r²SCAN single point with band energies, 6 runs (10 atoms, 256 k-points): from 17 s (bands at 105 k-points) to 54 s (bands at 320 k-points) on 16 vCPUs (AMD EPYC), summing to 3.3 min.", "BoltzTraP2, band interpolation and Boltzmann transport, 4 runs (10 atoms, 8 bands): from 4 s (50 irreducible k-points) to 8 s (654 irreducible k-points) on 4 vCPUs (Intel Xeon), summing to 21 s.", "Together these used 57 vCPU-minutes."]}}